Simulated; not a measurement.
{"formula": "Y2IrGa6", "space_group": "C2/m", "property": "optical response and colour of a metal", "method": {"name": "r²SCAN", "program": "dft", "known_error": "In our tests on 21 metals, its reflectance near 633 nm missed the measured one by 4 percentage points in the median, but by 19 to 28 in copper, TiN and AuAl₂, and in an earlier test by 38 in VN."}, "notes": ["The spectrum is that of independent particles, without local fields or spin–orbit coupling. The free electrons' damping isn't calculated, but taken as 0.1 eV. The transitions between bands are smeared by 0.1 eV, and their lifetimes, which would smooth peaks and dips, are left out.", "A reflectance is a flat surface's at normal incidence, and the colour is that of its mirror reflection in daylight. They and ε are means over polarisations. The film is free-standing and has that mean ε, and the sunlight is AM1.5G. The sphere is far smaller than the wavelength, and a value for a range is a mean over photon energy.", "The lowest plasmon is taken as the first energy at which ε₁ rises through zero with an ε₂ under 2, or under 5 if that zero is sharp. The strongest peak of energy loss can lie far higher. Over 8 eV ε₁ often grazes zero, so the plasmon can be many eV wide, and another zero could have counted. Its energy hasn't been tested against measurement."], "structure": {"cell": {"a": 10.341, "b": 5.59, "c": 5.794, "beta": 99.06}, "sites": [["Y", "4i", 0.3543, 0, 0.1476], ["Ir", "2a", 0, 0, 0], ["Ga", "4i", 0.1587, 0, 0.7041], ["Ga", "8j", 0.1165, 0.2606, 0.3312]], "relaxed_in": "r²SCAN", "starting_structure": "a calculated one from the Alexandria database"}, "values": {"unscreened_plasma_energy_of_free_electrons_eV": 3.55, "least_unscreened_plasma_energy_over_polarisations_eV": 3.31, "polarisation_of_plasmon_and_onset": "in the direction in which the crystal conducts best", "lowest_plasmon_eV": 14.6, "interband_onset_eV": null, "reflectance_percent": {"450 nm": 51, "550 nm": 53, "633 nm": 54, "650 nm": 54}, "permittivity_at_633_nm": {"ε1": 3.5, "ε2": 22}, "interband_ε2": {"0.5 eV": 59, "0.75 eV": 44, "1 eV": 36, "1.25 eV": 33, "1.5 eV": 25, "2 eV": 22, "3 eV": 18, "5 eV": 10}, "colour_CIELAB": {"L*": 78, "a*": 0, "b*": 2, "C*": 2}, "sunlight_absorbed_by_an_opaque_piece_percent": 43, "daylight_through_a_10_nm_film_percent": 22, "width_of_hyperbolic_range_eV": 0.0, "absorption_of_a_small_sphere_in_water_um2_per_um3": {"400 to 700 nm": 13, "700 to 1350 nm": 4.9}, "mean_interband_ε2_from_800_to_2500_nm": 38}, "ground_state": {"method": "r²SCAN", "program": "dft", "energy_above_hull_meV_per_atom": 103, "magnetic_order": "none"}, "notes_on_the_results": {"notes": ["The free electrons' plasma energy is 3.55 eV (4.0 at 48° from a, 3.3 at 39° from c and 3.3 along b). The plasmon is given for light polarised in the direction in which the crystal conducts best. That polarisation's ε₁ first rises through zero at 1.06 eV, but with an ε₂ of 22 that is too damped to count as a plasmon. The lowest zero that is sharp, or has little loss, is the plasmon at 14.60 eV.", "For light polarised in the direction in which the crystal conducts best, the ε₂ of the transitions between bands is already over 1 at 0.3 eV, the lowest energy that is looked at, so no onset is given. A clear window, in which it stays under 1 just above the plasmon, is looked for only where the plasmon lies under 5 eV.", "At 633 nm, by axis, ε is −4.5 + 20i at 39° from a, 5.1 + 21i along b and 10 + 24i at 48° from c. Depending on the polarisation, the reflectance runs from 51 to 57%, a contrast of 6 points.", "The absorption of a small sphere of it in water has no strong, clear peak between 0.5 and 5 eV, but rises to 52 μm² per μm³ by 5 eV. The sphere's plasmon needs ε₁ near −3.5 and a small ε₂.", "From 0.42 eV to 3.72 eV, ε₁ is negative for one polarisation and positive for another. But to count as hyperbolic it has to be larger in size than ε₂ in both, and no such range is 0.05 eV wide. Within that stretch it comes nearest at 1.76 eV, where ε is −7.0 + 24i at 37° from c and 9.9 + 21i at 46° from a."]}, "run_times": {"this_property": ["r²SCAN single point with independent-particle optics (9 atoms, 384 k-points, 124 bands, k·p interpolation between the k-points): 3.7 min on 4 vCPUs (Intel Xeon)."]}}